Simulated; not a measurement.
{"formula": "CaRhF6", "space_group": "P312", "property": "magnetic ordering temperature, exchange couplings and magnons", "method": {"name": "r²SCAN fit to collinear orders' energies, with a classical Monte Carlo", "program": "The DFT code and UppASD 6.0.2", "known_error": "On insulators in our tests, it came within a quarter of the measured ordering temperature for 8 of 17, and was mostly too high."}, "notes": ["The couplings are from the energies of collinear orders, with the relaxed crystal held. 16 runs were made, in cells of up to 32 atoms. The k-meshes have 48 to 108 points.", "The magnons are from linear spin-wave theory without anisotropy.", "The Curie–Weiss temperature is much rougher than an ordering temperature, and can have the wrong sign where couplings compete.", "A coupling's neighbours are the number of such pairs that an atom of its first site has, on average.", "With the same couplings, quantum spins S would have mean-field and Curie–Weiss temperatures (S + 1)/S times as large as these classical ones.", "The remaining notes are on the crystal's structure and ground state.", "r²SCAN can choose the wrong magnetic order, or give one to a crystal that really has none."], "caution": "The crystal's structure or ground state is in some doubt; see the notes after the results.", "values": {"neel_temperature_K": 4.7, "mean_field_temperature_K": 13, "curie_weiss_temperature_K": -11, "model_keeps_the_order": true, "magnon_bandwidth_meV": 7.0, "fastest_magnon_speed_km_per_s": 4.7, "slowest_magnon_speed_km_per_s": 0.96, "mean_spins_with_what_they_induce_μB": {"Rh": 1.0}, "chief_couplings": [{"pair": "Rh–Rh", "distance_Å": 4.98, "neighbours": 2, "spins": "opposed", "J_meV": -1.56}, {"pair": "Rh–Rh", "distance_Å": 5.15, "neighbours": 6, "spins": "parallel", "J_meV": 0.04}]}, "structure": {"cell": {"a": 5.153, "c": 4.983}, "sites": [["Ca", "1a", 0, 0, 0], ["Rh", "1d", "1/3", "2/3", 0.5], ["F", "6l", 0.0335, 0.3677, 0.2725]], "relaxed_in": "r²SCAN", "starting_structure": "a calculated one from the Alexandria database"}, "ground_state": {"method": "r²SCAN", "program": "dft", "energy_above_hull_meV_per_atom": 0, "magnetic_order": "antiferromagnetic"}, "notes_on_the_results": {"notes": ["They are fitted to E = −Σ J e·e over pairs of unit vectors, so a positive J favours parallel spins. There are 5 couplings, out to 8.9 Å, which take in those of longer bonds. Of the couplings, 3 are too small to tell from none, and taken as none. The fit misses the energies by 0.00 meV per spin, where those energies span 3.3 meV per spin.", "All of one atom's couplings add up to: Rh +3.37 meV. In such a sum each counts as positive where it favours this order. In the model, parallel spins lie 3.1 meV per spin above this order, with the structure held.", "In the model this order is stable against every small turn, so no spiral, canting or other order lies lower.", "The remaining notes are on the crystal's structure and ground state.", "Without a U, the gap in r²SCAN of a compound with moments on an open d shell can be several times too narrow.", "The ground state leaves out spin–orbit coupling, which is strong on Rh, and can change or remove the moments, and with them the order and any gap."]}, "run_times": {"this_property": ["r²SCAN single point, 2 runs (16 atoms, 108 k-points, spin-polarised): 22 to 25 s each on 4 vCPUs (AMD EPYC).", "r²SCAN single point, 14 runs (spin-polarised): from 11 s (16 atoms, 90 k-points) to 30 s (32 atoms, 60 k-points) on 16 vCPUs (AMD EPYC), summing to 4.9 min.", "UppASD, classical Heisenberg Monte Carlo temperature scan with the model's ground state and spin waves (2 spins and 8 couplings per cell, supercells of some thousands of spins): 24 s on 16 vCPUs (Intel Xeon).", "Together these used 88 vCPU-minutes."]}}